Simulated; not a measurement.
{"formula": "AgGeSiP3", "space_group": "Cm", "property": "point defect", "of": {"defect": "C on P's site", "site": ["P", "2a", 0.8218, 0, 0.5803]}, "method": {"name": "r²SCAN supercell at one k-point, searched from several starting structures in PBEsol, corrected for its size, and set against HSE06's band edges", "program": "VASP 6.6.1, with our DFT code for the band edges and the permittivity, and pydefect 0.10.1 for the correction", "known_error": "Twenty-four acceptors' levels were 0.26 eV from measured ones on average, and mostly too deep; formation energies were 0.5 eV off for Schottky and Frenkel pairs, nearly all in halides, and a like calculation of neutral oxygen vacancies was 0.8 eV off; those tests had no host whose gap r²SCAN closes."}, "caution": "Some of these results are doubtful; see the notes after them.", "structure": {"cell": {"a": 12.743, "b": 3.753, "c": 5.608, "beta": 115.89}, "sites": [["Ag", "2a", 0, 0, 0], ["Ge", "2a", 0.3336, 0, 0.3368], ["Si", "2a", 0.6635, 0, 0.665], ["P", "2a", 0.1735, 0, 0.9139], ["P", "2a", 0.5033, 0, 0.2928], ["P", "2a", 0.8218, 0, 0.5803]], "relaxed_in": "r²SCAN", "starting_structure": "a calculated one from the Open Quantum Materials Database"}, "values": {"host_band_gap_eV": 0.31, "stable_charges": [0, -1], "transition_levels": [{"charges": "0/-1", "above_valence_band_eV": 0.04, "below_conduction_band_eV": 0.27, "kind": "shallow acceptor"}], "formation_energy_with_fermi_level_at_valence_band_top_eV": {"0": 1.74, "-1": 1.79}, "formation_energy_with_fermi_level_in_mid_gap_eV": 1.63, "growth_for_these_energies": {"favours_the_defect": "most", "chemical_potentials_from_elements_at_0_K_eV": {"C": -0.25, "P": -0.06}, "in_equilibrium_with": ["the phases into which the crystal would decompose, in its place", "solid SiP₂ from the Materials Project", "solid Ag₃Ge₅P₆ from the Materials Project", "solid Ag₃GeP₇ (structure by analogy)", "solid AgSi₂P₃ from our own calculations", "solid SiC from the Materials Project"]}}, "ground_state": {"method": "r²SCAN", "program": "our DFT code", "energy_above_hull_meV_per_atom": 22, "magnetic_order": "none"}, "notes_on_the_results": {"notes": ["Charges from +1 to −1 were calculated, in a supercell of 54 atoms whose images lie 11.3 Å apart. There, at one mean-value k-point, away from Γ, VASP relaxed twelve defect structures with PBEsol, and then, with r²SCAN, the best at each charge that the defect held. A relaxation stops, often at its first step in the second functional, once it is predicted to gain under 4 meV more in the first or 8 meV in the second, and that gain is counted. One that runs out of steps may have up to 50 meV left. The size correction (after Kumagai and Oba) uses a static permittivity of 12.0 to 12.7 by axis, from our DFT code's perturbation theory with r²SCAN. That functional gives this crystal next to no gap, so the permittivity is a rough one, from a coarse k-mesh that avoids the points of high symmetry, and with the response to a field in HSE06. Of three sites it is on the one that is lowest at a charge of −1, by 0.05 and 0.34 eV in PBEsol. Its other charges were started only there, and on another site its levels may differ.", "Aligned by the mean electrostatic potential, HSE06's valence-band top lies 0.24 eV below r²SCAN's, and its conduction-band bottom 0.15 eV above r²SCAN's, whose bands overlap by 0.08 eV with the supercell's settings. Since its bands meet or nearly do, r²SCAN's edges needn't be the same states as HSE06's, so whatever rests on them is rough. Unless it is said below, a deep level stays put while those edges move, so its depth changes by that edge's shift.", "The level (0/−1) is shallow: no deeper state of its hole was found by a search that began in PBEsol, and a hydrogen-like model with a calculated band mass of 0.51 free-electron masses binds it by roughly 0.045 eV.", "At a charge of −1, it has 1 Si at 1.88 Å, 2 Ge at 2.01 Å and 1 Ag at 2.28 Å, where P had 1 Si at 2.27 Å, 2 Ge at 2.36 Å and 1 Ag at 2.46 Å, and lies 0.3 Å off the site.", "These energies put the crystal 22 meV per atom above its competing phases of other formulas, which is within the functional's error, so it is taken as level with them, which narrows the chemical potentials' range or fixes them.", "These further numbers aren't settled. A state at a charge of 0 isn't counted, since some of the charge is in a band. If it is counted, then by r²SCAN's own states, at +1, 0 and −1, (0/−1) lies 1.47 eV inside the valence band. A carrier in a wide orbital is counted from its band edge there, and moves with it from r²SCAN to HSE06. The energy of so spread a hole depends on the cell. At its one k-point, the perfect crystal's highest filled level lies 0.47 eV below the valence-band top.", "With the Fermi level at the valence-band top, the formation energy is 3.96 eV at a charge of +1. By these runs that charge is never stable, and in a larger cell the defect may not keep it.", "With so narrow a gap in r²SCAN the bands are far from parabolic, so the band mass is rough, and so is a shallow level's depth. Only the nearest neighbours are listed, so longer bonds may be left out.", "The remaining notes are on the crystal's structure and ground state.", "The ground state's bands, in r²SCAN, touch or overlap only slightly, and that functional can close a real gap."]}, "run_times": {"this_property": ["Our DFT code, r²SCAN single point (6 atoms, 72 k-points): 7 s on 4 vCPUs (Intel Xeon Platinum 8375C).", "Our DFT code, HSE06 single point with band energies, 2 runs (6 atoms, 135 k-points): 49 s (bands at 5 k-points) and 71 s (bands at 4 k-points) on 16 vCPUs (AMD EPYC).", "Our DFT code, r²SCAN single point with band energies (6 atoms, 144 k-points, bands at 4 k-points): 8 s on 4 vCPUs (Intel Xeon 6975P-C).", "Our DFT code, r²SCAN DFPT permittivity and Born charges with their ground state (6 atoms, 72 k-points): 14 s on one H100 GPU.", "Our DFT code, HSE06 DFPT permittivity and Born charges with their ground state (6 atoms, 72 k-points): 8.4 min on 16 vCPUs (Intel Xeon 6975P-C).", "Our DFT code, r²SCAN DFPT Γ-point phonons with their ground state (6 atoms, 72 k-points): 19 min on 4 vCPUs (Intel Xeon Platinum 8259CL).", "pydefect, finite-size charge corrections, 11 runs: 2 to 3 s each on 4 vCPUs (AMD EPYC), summing to 29 s.", "Its runs, timed or not, include those on the perfect crystal, and any on an element, but not those behind its hull of competing phases."]}}